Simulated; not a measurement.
{"material": "MoSiGeN₄ (N–Si–N–Mo–N–Ge–N from the bottom) on MoSiGeN₄ (N–Ge–N–Mo–N–Si–N from the bottom), parallel", "series": ["One layer on MoSiGeN₄ (N–Ge–N–Mo–N–Si–N from the bottom), parallel, on a common lattice: the upper layer changes", "MoSiGeN₄ (N–Si–N–Mo–N–Ge–N from the bottom) on one layer, parallel, on a common lattice: the lower layer changes", "Bilayers of one compound, of MoSi₂N₄'s type, in which one layer is the mirror image of the other: the compound changes"], "method": "Plane-wave PAW DFT in VASP, with static nuclei and a dipole correction, for a free-standing stack. It's relaxed in r²SCAN+rVV10 at 550 eV and 15×15 k-points, and again in each of rev-vdW-DF2, optB86b-vdW and LDA, on that method's own lattice. The lattice is the lone layer's. HSE06-D3(BJ) gives single points on the r²SCAN+rVV10 structures, at 450 eV and 6×6 k-points. Levels are generalised Kohn–Sham ones, on the mesh and the lines of symmetry, or for HSE06 on its mesh and at the main method's edges and valleys. Spin–orbit coupling is left out unless it's named, and starts with spin were tried in r²SCAN+rVV10. Each layer's type of structure is assumed, and it may never have been made in that form. The whole upper layer is shifted along the cell's long diagonal, and at each shift only its mean place in the plane is held. Each stacking keeps its symmetry, which in the hollows is threefold. Barriers and stresses are read from a Fourier series through those energies and slopes. Real bilayers switch by moving their walls, so the barrier gives no coercive field. The FFT grids are set by hand, so that compared runs share them, and VASP warns wherever one is under its accurate size.", "definitions": "In the eclipsed stacking the facing anions lie over each other, and the hollow ones are a third and two thirds of the cell's long diagonal from it. A stacking's letters are its planes' sites from the bottom, with capitals for the anions and a space between layers. Two layers are parallel if the sites run the same way from the first plane of each to its second. The binding energy is against the layers alone on the same lattice, per area of one interface, and a spacing is between the facing planes of atoms. The potential's step is the electrostatic potential in the vacuum above less that below, and so is positive where the dipole points up. An electron's vacuum level is that much higher below than above. The polarisation is the dipole per area, which is ε₀ times the step. The moved electrons are those that cross the middle of a gap as the layers are put together.", "known_errors": ["Against measurements, r²SCAN+rVV10's mean absolute error, as a share of their mean, is 16% for the steps of BN's and four dichalcogenides' parallel stacks of 2 to 6 layers (chiefly Wang et al., arXiv:2108.07659, and Cao et al., arXiv:2407.20303; 14 values, mostly too low; 18% in changes between like cases, with 13 of 16 the right way; mark met); 2.8% for a BN bilayer's steps up to 1.7 GPa (arXiv:2609.30491; 5 values, mostly too high; 13% in changes between like cases, with 10 of 10 the right way; mark met); 6% for the splittings at K between the layers of WSe₂ (2 values; 36% in changes between like cases, with 1 of 1 the right way; mark met); 7% for bilayers' shear modes (10 values, mostly too low; 29% in changes between like cases, with 4 of 4 the right way; mark met); 6% for their breathing modes (7 values, mostly too low; 48% in changes between like cases, with 5 of 5 the right way; mark met); 51% for a shear wall's width in WS₂ (Weston et al., arXiv:1911.12664, who don't define it; 1 value, too high; mark missed); 0.3% for hexagonal layers' lattice constants, against their bulk crystals' (11 values, mostly too high; 2.2% in changes between like cases, with 53 of 53 the right way; mark met); 1.6% for the distances between layers' middles, against their bulk crystals' (13 values, mostly too high; 3.4% in changes between like cases, with 67 of 67 the right way; mark met). The marks are our own, and were set beforehand.", "Barriers and binding energies weren't checked against measurements. In an early sample of these bilayers, the bridge's energy differs from the RPA's by 6% (40 cases, and 30% at worst) in r²SCAN+rVV10, and by 77% (40 cases, mostly above, and 124% at worst) in HSE06-D3(BJ). Neither the RPA nor HSE06-D3(BJ) has its own spacings, on which that energy depends steeply.", "The LDA has no long-range dispersion. Its binding energies in an early sample of bilayers differ from r²SCAN+rVV10's by 34% (144 cases, mostly below, and 50% at worst).", "In an early sample, Quantum ESPRESSO differs from VASP by 7% (47 cases, mostly below, and at worst −9.9 against +1.9 mV) in the step, and 11% (56 cases, mostly below, and 18% at worst) in the bridge's energy. Each such percentage is the sum of the differences' sizes over the sum of the values'. A later case can differ by more than the sample's worst.", "A Janus layer's own step differs between the codes through Quantum ESPRESSO's potentials, which were made for PBE. In one MoSSe layer its step is 11% under VASP's with PseudoDojo's and 5% over with SG15's, while harder potentials move VASP's by under 2%.", "Band edges and gaps weren't checked against measurements. These methods' gaps, HSE06's included, are usually under a free layer's quasiparticle gap."], "layers_from_the_bottom": [{"layer": "MoSiGeN₄ (N–Ge–N–Mo–N–Si–N from the bottom)", "structure": "of MoSi₂N₄'s type", "r²SCAN+rVV10": {"own_lattice_constant_A": 2.942, "strain_percent": 0.0, "size_of_its_own_step_V": 0.527}}, {"layer": "MoSiGeN₄ (N–Si–N–Mo–N–Ge–N from the bottom)", "structure": "of MoSi₂N₄'s type", "r²SCAN+rVV10": {"own_lattice_constant_A": 2.942, "strain_percent": 0.0, "size_of_its_own_step_V": 0.527}}], "symmetry": "The two hollow stackings are each other's mirror images, with the same energy and opposite dipoles. So only the first is listed, and the bridge and the eclipsed stacking have no vertical dipole.", "lattice_constant_A": {"r²SCAN+rVV10": 2.942, "rev-vdW-DF2": 2.955, "optB86b-vdW": 2.953, "LDA": 2.927}, "binding_energy_in_the_lower_hollow_meV_per_A2": {"r²SCAN+rVV10": 26.61, "LDA": 9.61}, "stackings": {"first hollow": {"sites": "AbBcBbA BcCaCcB", "spacing_A": {"r²SCAN+rVV10": 2.974, "rev-vdW-DF2": 2.989, "optB86b-vdW": 2.98, "LDA": 2.977}, "potential's_step_mV": {"r²SCAN+rVV10": 163.3, "rev-vdW-DF2": 164.6, "optB86b-vdW": 167.0, "LDA": 170.2, "HSE06-D3(BJ)": 158.8}, "upward_force_left_on_the_upper_layer_eV_per_A_per_cell": {"HSE06-D3(BJ)": -0.063}, "electrons_moved_up_1e12_per_cm2": {"r²SCAN+rVV10": [-3.36]}, "rise_of_the_mean_potential_at_the_atoms_between_the_layers_mV": {"r²SCAN+rVV10": 159.3, "rev-vdW-DF2": 161.3, "rev-vdW-DF2 with spin–orbit coupling": 161.3, "optB86b-vdW": 163.2, "LDA": 166.1, "HSE06": 155.0}, "shear_mode_of_rigid_layers_per_cm": {"r²SCAN+rVV10": 18.0, "rev-vdW-DF2": 16.9, "optB86b-vdW": 17.1, "LDA": 16.4}, "breathing_mode_of_rigid_layers_per_cm": {"r²SCAN+rVV10": 31.7, "rev-vdW-DF2": 29.6, "optB86b-vdW": 30.0, "LDA": 26.2}, "gap_eV": {"r²SCAN+rVV10": 1.308, "rev-vdW-DF2": 1.19, "rev-vdW-DF2 with spin–orbit coupling": 1.186, "optB86b-vdW": 1.194, "LDA": 1.169, "HSE06": 1.723}, "valence_and_conduction_edges_against_the_vacuum_above_eV": {"r²SCAN+rVV10": [-5.643, -4.335], "rev-vdW-DF2": [-5.778, -4.588], "rev-vdW-DF2 with spin–orbit coupling": [-5.778, -4.592], "optB86b-vdW": [-5.734, -4.54], "LDA": [-5.727, -4.558], "HSE06": [-6.018, -4.296]}, "their_places": {"r²SCAN+rVV10": ["Γ, with 95% and 5% on the layers from the bottom", "K, with 0% and 100% on the layers from the bottom"], "rev-vdW-DF2 with spin–orbit coupling": ["Γ, with 95% and 5% on the layers from the bottom", "K, with 0% and 100% on the layers from the bottom"], "HSE06": ["Γ, with 96% and 4% on the layers from the bottom", "K, with 0% and 100% on the layers from the bottom"]}}, "bridge": {"sites": "midway between the hollows", "energy_over_the_first_hollow_meV_per_cell": {"r²SCAN+rVV10": 14.34, "LDA": 11.63, "HSE06-D3(BJ)": 19.02}, "spacing_A": {"r²SCAN+rVV10": 3.06, "LDA": 3.1}, "upward_force_left_on_the_upper_layer_eV_per_A_per_cell": {"HSE06-D3(BJ)": -0.056}}, "eclipsed": {"sites": "AbBcBbA AbBcBbA", "energy_over_the_first_hollow_meV_per_cell": {"r²SCAN+rVV10": 70.48, "rev-vdW-DF2": 63.2, "optB86b-vdW": 64.88, "LDA": 47.29, "HSE06-D3(BJ)": 95.2}, "spacing_A": {"r²SCAN+rVV10": 3.496, "rev-vdW-DF2": 3.514, "optB86b-vdW": 3.493, "LDA": 3.656}, "upward_force_left_on_the_upper_layer_eV_per_A_per_cell": {"HSE06-D3(BJ)": -0.05}}}, "sliding_between_the_hollows": {"change_in_the_step_from_the_first_to_the_second_mV": {"r²SCAN+rVV10": -326.5, "rev-vdW-DF2": -329.2, "optB86b-vdW": -333.9, "LDA": -340.4, "HSE06-D3(BJ)": -317.6}, "half_the_change_in_polarisation_pC_per_m": {"r²SCAN+rVV10": 1.446, "rev-vdW-DF2": 1.457, "optB86b-vdW": 1.478, "LDA": 1.507, "HSE06-D3(BJ)": 1.406}, "methods_agree_on_that_change's_sign": "yes", "barrier_from_the_lower_hollow_meV_per_cell": {"r²SCAN+rVV10": 14.34, "LDA": 11.63}, "barrier_from_the_lower_hollow_meV_per_A2": {"r²SCAN+rVV10": 1.912, "LDA": 1.568}, "largest_shear_stress_out_of_the_lower_hollow_MPa": {"r²SCAN+rVV10": 562.0, "rev-vdW-DF2": 511.0, "optB86b-vdW": 521.0, "LDA": 466.0}}, "lone_wall_between_opposite_domains": {"model": "These are worked out from each method's sliding curve and the layer's stiffness, by the continuum Frenkel–Kontorova model of two flat sheets that share the strain, and not from a cell with a wall in it. A shear wall runs along the slip, and a tensile one across it. The width is the slip over its steepest gradient.", "layer's_C11_and_C12_N_per_m": {"r²SCAN+rVV10": [524.8, 157.8], "rev-vdW-DF2": [487.8, 145.2], "optB86b-vdW": [489.2, 146.4], "LDA": [512.5, 159.6]}, "shear_wall's_energy_eV_per_nm": {"r²SCAN+rVV10": 1.642, "rev-vdW-DF2": 1.54, "optB86b-vdW": 1.553, "LDA": 1.476}, "shear_wall's_width_nm": {"r²SCAN+rVV10": 6.57, "rev-vdW-DF2": 6.69, "optB86b-vdW": 6.62, "LDA": 7.08}, "tensile_wall's_energy_eV_per_nm": {"r²SCAN+rVV10": 2.777, "rev-vdW-DF2": 2.598, "optB86b-vdW": 2.623, "LDA": 2.516}, "tensile_wall's_width_nm": {"r²SCAN+rVV10": 11.12, "rev-vdW-DF2": 11.29, "optB86b-vdW": 11.19, "LDA": 12.07}}, "r²SCAN+rVV10_along_the_long_diagonal": {"shift_from_the_eclipsed_stacking_A": [0.0, 0.849, 1.699, 2.123, 2.548], "energy_meV_per_cell": [70.48, 42.28, 0.0, 7.75, 14.34], "spacing_A": [3.496, 3.282, 2.974, 3.034, 3.06], "potential's_step_mV": [0.0, 28.8, 163.3, 104.7, 0.0]}, "r²SCAN+rVV10_structure_in_the_first_hollow": {"cell_A": [[2.548, -1.4711, 0.0], [2.548, 1.4711, 0.0], [0.0, 0.0, 32.0]], "fractional_positions": {"N": "0.0000 0.0000 0.2302; 0.3333 0.3333 0.3077; 0.3333 0.3333 0.3845; 0.0000 0.0000 0.4535; 0.3333 0.3333 0.5464; 0.6667 0.6667 0.6155; 0.6667 0.6667 0.6924; 0.3333 0.3333 0.7698", "Ge": "0.3333 0.3333 0.2498; 0.6667 0.6667 0.7502", "Mo": "0.6667 0.6667 0.3460; 0.0000 0.0000 0.6540", "Si": "0.3333 0.3333 0.4388; 0.6667 0.6667 0.5612"}}, "run_times": ["r²SCAN+rVV10 relaxation in VASP, 7 runs (7 to 14 atoms): 151 to 1,290 s each on 16 vCPUs (AMD EPYC).", "r²SCAN+rVV10 relaxation in VASP, 4 runs (14 atoms): 616 to 1,308 s each on 32 vCPUs (AMD EPYC).", "r²SCAN+rVV10 single point and bands in VASP (14 atoms): 341 s on 32 vCPUs (AMD EPYC).", "r²SCAN+rVV10 single points in VASP (14 atoms): 1,437 s on 16 vCPUs (AMD EPYC).", "rev-vdW-DF2 relaxation in VASP, 2 runs (7 atoms): 205 to 372 s each on 8 vCPUs (AMD EPYC).", "rev-vdW-DF2 relaxation in VASP, 7 runs (7 to 14 atoms): 312 to 1,575 s each on 16 vCPUs (AMD EPYC, Intel Xeon).", "rev-vdW-DF2 single point and bands in VASP (14 atoms): 216 s on 32 vCPUs (AMD EPYC).", "rev-vdW-DF2 single point and bands with spin–orbit coupling in VASP (14 atoms): 1,175 s on 32 vCPUs (AMD EPYC).", "rev-vdW-DF2 single points in VASP (14 atoms): 691 s on 16 vCPUs (AMD EPYC).", "optB86b-vdW relaxation in VASP, 2 runs (7 atoms): 205 to 383 s each on 8 vCPUs (AMD EPYC).", "optB86b-vdW relaxation in VASP, 7 runs (7 to 14 atoms): 299 to 1,062 s each on 16 vCPUs (AMD EPYC).", "optB86b-vdW single point and bands in VASP (14 atoms): 175 s on 32 vCPUs (Intel Xeon).", "optB86b-vdW single points in VASP (14 atoms): 701 s on 16 vCPUs (AMD EPYC).", "LDA relaxation in VASP, 2 runs (7 atoms): 58 to 186 s each on 8 vCPUs (Intel Xeon).", "LDA relaxation in VASP, 7 runs (7 to 14 atoms): 248 to 1,672 s each on 16 vCPUs (AMD EPYC, Intel Xeon).", "LDA single point and bands in VASP (14 atoms): 98 s on 32 vCPUs (Intel Xeon).", "LDA single points in VASP (14 atoms): 821 s on 16 vCPUs (AMD EPYC).", "HSE06-D3(BJ) single point in VASP, 3 runs (14 atoms): 614 to 1,063 s each on 32 vCPUs (AMD EPYC, Intel Xeon).", "r²SCAN+rVV10 single points with spin in VASP (14 atoms): 1,221 s on 16 vCPUs (AMD EPYC).", "r²SCAN+rVV10 single points of the layers, together and alone, in VASP (14 atoms): 821 s on 16 vCPUs (AMD EPYC)."]}